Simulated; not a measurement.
{"formula": "CrNi5", "space_group": "P-62m", "property": "orbital make-up of the electronic states", "method": {"name": "r²SCAN, with Löwdin's projections of the states", "program": "our DFT code", "known_error": "In our tests on 61 crystals, our DFT code and VASP agreed within 0.05 eV on a centre and 1 point on a share nine times in ten, but another choice of orbitals often changes a share by 10 to 60% of itself, and typically moves a centre by 0.1 eV, or by 0.3 for an early metal's d and 0.7 for a metal's p."}, "notes": ["Our DFT code projects the states on free atoms' orbitals, made orthogonal by Löwdin's method, and our own script averages over energy, so counts and shares are approximate.", "A shell's centre is the mean energy of the middle 80% of its filled states, over all its element's atoms, and its marks are the means around their 10% and 90% points. Its count includes its share of the bonds, so a formally empty shell has one too.", "Energies are from the Fermi level, and states are counted down to −12 eV, or −17 for Cr 3d. A shell may have gaps between its marks, so its centre is a mean and needn't be a level. Weight in a distant band can pull a mark far out, and the centre too.", "Densities of states are of both spins, and are converged to about 5%, except beside narrow peaks and in dips. Those at the Fermi level are averaged over about 0.1 eV, so beside a steep edge they take in its tail.", "The rest of the states lies in shells that aren't named, such as most elements' outer s, or in no orbital, as between the atoms. Most metals' empty p shells aren't projected on, so their neighbours' counts and shares take in part of that weight.", "The remaining notes are on the crystal's structure and ground state.", "r²SCAN puts the magnetic metals Cr, Fe and Co too low in energy beside many of their compounds, so one that has been made can seem unstable, most of all where that element is among its competing phases.", "r²SCAN can give a metal moments that are too large, or that the real one lacks, and can choose the wrong order."], "caution": "The crystal's structure or ground state is in some doubt; see the notes after the results.", "structure": {"cell": {"a": 4.306, "c": 4.073}, "sites": [["Cr", "1a", 0, 0, 0], ["Ni", "2c", "1/3", "2/3", 0], ["Ni", "3g", 0.3444, 0, 0.5]], "relaxed_in": "r²SCAN", "starting_structure": "a calculated one from the Alexandria database"}, "values": {"filled_shells": {"Cr 3d": {"electrons_per_atom": 5.2, "centre_eV": -2.08, "lower_mark_eV": -4.6, "upper_mark_eV": -0.3}, "Ni 3d": {"electrons_per_atom": 8.8, "centre_eV": -2.21, "lower_mark_eV": -4.1, "upper_mark_eV": -0.6}}, "states_at_the_fermi_level_per_eV_per_atom": 0.86, "mean_states_per_eV_per_atom_in_ranges_from_the_fermi_level": {"−1.5 to 0 eV": 1.9, "−0.3 to 0 eV": 1.55, "0 to 0.3 eV": 0.96, "0 to 1.5 eV": 0.68}, "shares_at_the_fermi_level_percent": {"Ni 3d": 82, "Cr 3d": 12, "the rest": 6}, "states_at_the_fermi_level_per_eV_per_atom_of_its_element": {"Cr 3d": 0.61, "Ni 3d": 0.85}}, "ground_state": {"method": "r²SCAN", "program": "our DFT code", "energy_above_hull_meV_per_atom": 63, "magnetic_order": "ferromagnetic"}, "notes_on_the_results": {"notes": ["Within 1.5 eV of the Fermi level the density of states, per eV and atom and averaged over about 0.1 eV, is highest (2.51) at the lower end of that range. Within 1.5 eV of the Fermi level it is lowest (0.38) at +1.40 eV.", "The remaining notes are on the crystal's structure and ground state.", "Another structure of this formula, one from Alexandria in space group Cmmm, lies 34 meV per atom below the crystal."]}, "run_times": {"this_property": ["Our DFT code, r²SCAN single point with density of states (6 atoms, 900 k-points, 5,184-point k-mesh for the density of states, spin-polarised): 33 s on 16 vCPUs (AMD EPYC)."]}}